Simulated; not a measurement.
{"formula": "K2Cu3ZrF12", "space_group": "C2", "property": "Bader charges", "method": {"name": "r²SCAN+U (U = 3 eV on Cu), with Bader's analysis of the density", "program": "our DFT code", "known_error": "In our tests on over 100 crystals, our DFT code's and VASP's mean charges of an element differed by 0.01 e in the median, and by about 0.3 e at most, in perchlorates, where our DFT code's match a calculation with all the electrons."}, "notes": ["Sites are numbered by element in the order of the structure's list, and are given only where an element's atoms differ by 0.05 e or more.", "A Bader charge is not an oxidation state: in a salt it's usually smaller, and in an alloy it also counts how the atoms share the space.", "Our own script averages the atoms' charges, and gives any maximum of the density on a bond between two like atoms of a non-metal or metalloid to those atoms.", "The remaining notes are on the crystal's structure and ground state.", "In our tests on five chlorides and bromides, the gap in r²SCAN with a U was up to 1.5 eV too narrow. We have tested no fluoride, whose gap may be several eV too narrow.", "r²SCAN+U can choose the wrong magnetic order, or give one to a crystal that really has none."], "caution": "The crystal's structure or ground state is in some doubt; see the notes after the results.", "values": {"mean_charges_e": {"K": 0.94, "Cu": 1.45, "Zr": 2.86, "F": -0.76}, "charges_of_unlike_sites_e": {"F1": -0.78, "F2": -0.74, "F3": -0.78, "F4": -0.73, "F5": -0.77, "F6": -0.74}, "mean_basin_volumes_Å3": {"K": 22.2, "Cu": 9.1, "Zr": 9.8, "F": 15.7}}, "structure": {"cell": {"a": 12.304, "b": 7.098, "c": 7.925, "beta": 120.73}, "sites": [["K", "4c", 0.0707, 0, 0.2749], ["Cu", "2a", 0, 0.5651, 0], ["Cu", "4c", 0.2489, 0.3221, 0.0037], ["Zr", "2b", 0, 0.5795, 0.5], ["F", "4c", 0.0807, 0.6003, 0.3347], ["F", "4c", 0.1141, 0.767, 0.0381], ["F", "4c", 0.1147, 0.7936, 0.6631], ["F", "4c", 0.1187, 0.3694, 0.0596], ["F", "4c", 0.1248, 0.3841, 0.6721], ["F", "4c", 0.1855, 0.072, 0.9491]], "relaxed_in": "r²SCAN+U (U = 3 eV on Cu)", "starting_structure": "a calculated one from the Alexandria database"}, "ground_state": {"method": "r²SCAN+U", "program": "our DFT code", "energy_above_hull_meV_per_atom": 59, "magnetic_order": "antiferromagnetic", "kind_of_order_is_decided_in_this_method": false}, "notes_on_the_results": {"notes": ["The basins leave out 9% of the cell, where the density is under 0.001 electrons per bohr³.", "The remaining notes are on the crystal's structure and ground state.", "The crystal's relaxation began in space group R-3m with 18 atoms in the primitive cell, and didn't keep that symmetry.", "The magnetic order is undecided, since the lowest states are too close to rank with confidence.", "The gap depends on the order: in r²SCAN+U and on the same k-points, another state, with a net moment of 1.0 μB per formula unit, has a gap that is 0.14 eV narrower."]}, "run_times": {"this_property": ["Our DFT code, r²SCAN+U single point with Bader charges (36 atoms, 100 k-points, spin-polarised): 3.2 min on 16 vCPUs (Intel Xeon)."]}}